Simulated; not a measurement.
{"formula": "CsK2Al3F12", "space_group": "R-3m", "property": "relaxed structure and formation energy", "method": {"name": "r²SCAN", "program": "dft", "known_error": "On oxides and halides in our tests, it missed measured formation enthalpies by 0.07 eV per atom and volumes by 1% on average. Its competing phases and elements may have used any of our builds. Put on one zero, their energies agreed within 0.13 meV per atom in nine of ten, but about one magnetic run in fifty ended in another state."}, "notes": ["A learned potential took the relaxation's first steps, and DFT finished it. No distortion of lower symmetry was looked for, except any that an order of spins or orbitals brings, so the crystal may be unstable against one.", "The hull is built from a list of measured and predicted phases of these elements, in the same method. Most of those were relaxed by a learned potential and then loosely by DFT, which in a few left the potential's cell as it was.", "A label such as F1 counts that element's sites, in the structure's order.", "The formation energy is relative to bcc Cs, bcc K, fcc Al and F₂ molecules.", "Our list of phases has no other structure of this formula, so none was compared.", "The gap of a halide in r²SCAN is typically 25 to 35% too narrow, by our tests."], "values": {"formation_energy_eV_per_atom": -3.595, "energy_above_hull_meV_per_atom": 64, "cohesive_energy_eV_per_atom": 4.91, "band_gap_eV": 7.24, "gap_is_direct": true, "least_direct_gap_eV": 7.24, "density_g_per_cm3": 3.21, "volume_Å3_per_atom": 14.95, "magnetic_order": "none", "dimensions_of_bonding": 3, "is_polar": false, "nearest_neighbours_Å": {"Al–F": 1.75, "K–F": 2.62, "Cs–F": 2.81}, "neighbours": {"Cs": "12 F (6 at 2.81 and 6 at 3.19 Å)", "K": "6 F (3 at 2.62 and 3 at 3.35 Å) [6 more F at 3.64 Å]", "Al": "6 F (2 at 1.75 and 4 at 1.86 Å) [AlF₆ octahedron]", "F1": "2 Al at 1.86 Å (143° apart), 1 Cs at 3.19 Å and 1 K at 3.35 Å", "F2": "1 Al at 1.75 Å, 1 K at 2.62 Å and 1 Cs at 2.81 Å"}, "shortest_distances_of_other_pairs_Å": {"Al–Al": 3.53, "Cs–Al": 3.72}, "lowest_mixture_of_other_formulas": [{"formula": "KAlF4", "space_group": "P2_1/m", "share_of_atoms": 0.5, "formation_energy_eV_per_atom": -3.653, "structure_is_from": "the Materials Project"}, {"formula": "Cs2KAl3F12", "space_group": "R-3m", "share_of_atoms": 0.5, "formation_energy_eV_per_atom": -3.666, "structure_is_from": "Alexandria"}], "energy_above_that_mixture_meV_per_atom": 64}, "structure": {"cell": {"a": 7.066, "c": 18.671}, "sites": [["Cs", "3a", 0, 0, 0], ["K", "6c", 0, 0, 0.3669], ["Al", "9d", 0.5, 0, 0.5], ["F", "18h", 0.1249, 0.8751, 0.1501], ["F", "18h", 0.1347, 0.8653, 0.7422]], "relaxed_in": "r²SCAN", "before_relaxation": {"source": "a calculated one from the Alexandria database", "space_group": "R-3m", "cell": {"a": 7.179, "c": 18.895}, "sites": [["Cs", "3a", 0, 0, 0], ["K", "6c", 0, 0, 0.3657], ["Al", "9d", 0.5, 0, 0.5], ["F", "18h", 0.1248, 0.8752, 0.1509], ["F", "18h", 0.1366, 0.8634, 0.742]]}}, "notes_on_the_results": {"notes": ["Through its 6 F, Al shares corners with 4 Al (Al–F–Al 143°). That count leaves out Cs and K.", "No moments survive from a start with parallel spins.", "The band gap is direct, at Γ. The valence bands are as high at a point near k = (0.28, 0, 0.52), to within 0.01 eV. Here k is in the reciprocal axes of the conventional cell."]}, "run_times": {"relaxation_and_ground_state": ["The learned potential PET-MAD, first guess at the structure, which DFT may not use (18 atoms): 18 s on 4 vCPUs (AMD EPYC).", "r²SCAN single point, 2 runs (18 atoms): 14 s (50 k-points, spin-polarised) and 17 s (162 k-points) on 4 vCPUs (Intel Xeon).", "r²SCAN relaxation (18 atoms, 50 k-points, 6 steps): 24 s on 4 vCPUs (Intel Xeon).", "r²SCAN single point with band energies, 3 runs (18 atoms, 50 k-points): from 15 s (bands at 11 k-points) to 20 s (bands at 33 k-points) on 4 vCPUs (Intel Xeon), summing to 52 s.", "Together these used 8.3 vCPU-minutes."]}}